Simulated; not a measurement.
{"formula": "AgPdCl3", "space_group": "C2/m", "property": "refractive index and optical absorption", "method": {"name": "r²SCAN+rVV10 by independent particles, moved to HSE06's gap, without excitons, local fields, phonons or spin–orbit coupling", "program": "dft", "known_error": "In our tests on 54 crystals with direct gaps over 1.2 eV, it missed the refractive index measured below the gap by 3% on average, while Abbe numbers were about a quarter too high, and absorption near the edge was often only half the measured."}, "notes": ["The onsets share the error of HSE06's gap. We have no test on such crystals, and in our tests on nine compounds of Pd, Pt or Ir without moments, none an oxide, fluoride or chloride, HSE06 missed the measured gap by 0.3 eV on average, either way.", "The remaining notes are on the crystal's structure and ground state.", "r²SCAN+rVV10 puts Cu's and Ag's filled d levels too high, so such a compound's gap is typically 1 to 2 eV too narrow, and can close."], "caution": "Some of these results are doubtful; see the notes after them.", "values": {"refractive_index_at_long_wavelengths": 2.24, "electronic_permittivity": 5.02, "refractive_index_at_589_nm": 2.53, "refractive_index_at_589_nm_by_polarisation": {"at 34° from c": 2.02, "at 41° from a": 2.64, "along b": 2.86}, "birefringence_at_long_wavelengths": 0.52, "birefringence_at_589_nm": 0.843, "abbe_number": null, "onset_of_direct_absorption_at_1_per_μm_eV": 2.19, "onset_above_band_gap_eV": 0.2, "onset_of_direct_absorption_at_10_per_μm_eV": 2.65, "direct_absorption_at_589_nm_per_μm": 0.22, "efficiency_of_an_ideal_solar_cell_0.5_μm_thick_by_direct_absorption_percent": 17.7}, "structure": {"cell": {"a": 11.234, "b": 10.242, "c": 3.858, "beta": 96.42}, "sites": [["Ag", "4i", 0.1145, 0, 0.7202], ["Pd", "4g", 0, 0.3336, 0], ["Cl", "4i", 0.373, 0, 0.7701], ["Cl", "8j", 0.133, 0.1769, 0.2263]], "relaxed_in": "r²SCAN+rVV10", "starting_structure": "a calculated one from the Alexandria database"}, "ground_state": {"method": "r²SCAN+rVV10", "program": "dft", "energy_above_hull_meV_per_atom": 34, "magnetic_order": "none"}, "notes_on_the_results": {"notes": ["Every transition is moved up by 1.16 eV, which makes the least direct gap 2.01 eV, as in HSE06. That is also its band gap, to within 0.02 eV.", "The transition across r²SCAN+rVV10's least direct gap, at Γ, is forbidden or nearly so: its Kane energy 2|p|²/m is under 0.01 eV. The first transition at that point whose mean Kane energy is 1 eV or more lies 3.00 eV higher.", "Some polarisation reaches 1 per μm at 2.18 eV, and at 2.32 eV all of them do, a spread of 0.14 eV. The first polarisation lies along b and the last at 38° from c, 90° apart.", "Up to 9 eV, the mean ε₂, smoothed by 0.1 eV, has peaks of 3.3 at 4.5 eV, 4.3 at 5.7 eV and 3.7 at 7.2 eV.", "Light of 589 nm lies above the direct gap, so the index there is the real part of a complex one, which we haven't tested and which can change fast with the wavelength. The mean index rises by 0.1711 from 656 to 486 nm, for an Abbe number of 9.0, which doesn't count, since the crystal absorbs at or near those wavelengths.", "Sunlight (AM1.5G) offers 14.7 mA/cm² above the band gap of 1.99 eV, of which a film 500 nm thick on a mirror, with no reflection at its front, absorbs 11.4. With only the radiative loss of a perfect absorber with that gap, a film's efficiency would be 17.7%. That is as uncertain as the absorption near the edge.", "The shift exceeds the gap that it corrects, so the strength of the absorption near the edge is uncertain.", "The remaining notes are on the crystal's structure and ground state.", "The crystal's relaxation began in space group P-1 with 10 atoms in the primitive cell, and ended within 0.03 Å of the higher symmetry of space group C2/m.", "The crystal's strongest bonds, judged by their lengths, formed chains before its relaxation, and now form a three-dimensional network."]}, "run_times": {"this_property": ["HSE06 single point with band energies (10 atoms, 72 k-points, bands at 8 k-points): 70 s on 16 vCPUs (Intel Xeon).", "r²SCAN+rVV10 single point with independent-particle optics (10 atoms, 144 k-points, 110 bands, k·p interpolation between the k-points): 51 s on 16 vCPUs (Intel Xeon).", "r²SCAN+rVV10 single point with independent-particle optics (10 atoms, 144 k-points, 1 k-point for the optics, 25 empty bands): 23 s on 16 vCPUs (Intel Xeon).", "Together these used 38 vCPU-minutes."]}}